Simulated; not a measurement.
{"formula": "K2Cu2NpTe4", "space_group": "C2/m", "property": "Bader charges", "method": {"name": "r²SCAN+rVV10, with Bader's analysis of the density", "program": "our DFT code", "known_error": "In our tests on over 100 crystals, our DFT code's and VASP's mean charges of an element differed by 0.01 e in the median, and by about 0.3 e at most, in perchlorates, where our DFT code's match a calculation with all the electrons."}, "notes": ["Sites are numbered by element in the order of the structure's list, and are given only where an element's atoms differ by 0.05 e or more.", "A Bader charge is not an oxidation state: in a salt it's usually smaller, and in an alloy it also counts how the atoms share the space.", "Our own script averages the atoms' charges, and gives any maximum of the density on a bond between two like atoms of a non-metal or metalloid to those atoms.", "The values leave out spin–orbit coupling.", "The remaining notes are on the crystal's structure and ground state.", "A partly filled 5f shell has several states in r²SCAN, and a calculation can end in one that is up to 0.1 eV per atom above the lowest, with another gap and another ranking of the magnetic orders.", "The ground state's moments on neptunium are the spins alone, without the orbital moments that spin–orbit coupling brings. The real moments on neptunium, and their order, may be quite different, or they may vanish.", "r²SCAN+rVV10 can choose the wrong magnetic order, or give one to a crystal that really has none."], "caution": "The crystal's structure or ground state is in some doubt; see the notes after the results.", "values": {"mean_charges_e": {"K": 0.79, "Cu": 0.21, "Np": 1.67, "Te": -0.92}, "charges_of_unlike_sites_e": {"Te1": -0.83, "Te2": -1.0}, "mean_basin_volumes_Å3": {"K": 22.1, "Cu": 15.9, "Np": 21.8, "Te": 42.2}}, "structure": {"cell": {"a": 15.731, "b": 4.316, "c": 8.35, "beta": 109.86}, "sites": [["K", "4i", 0.1346, 0, 0.5599], ["Cu", "4i", 0.3161, 0, 0.0082], ["Np", "2a", 0, 0, 0], ["Te", "4i", 0.2029, 0, 0.1842], ["Te", "4i", 0.4775, 0, 0.2426]], "relaxed_in": "r²SCAN+rVV10", "starting_structure": "a calculated one from the Alexandria database"}, "ground_state": {"method": "r²SCAN+rVV10", "program": "our DFT code", "energy_above_hull_meV_per_atom": 0, "magnetic_order": "antiferromagnetic"}, "notes_on_the_results": {"notes": ["The remaining notes are on the crystal's structure and ground state.", "Against the structure on which the magnetic orders were first compared, the lowest one's relaxation strains the crystal by up to 1.3% and shifts atoms by up to 0.05 Å.", "The ground state's band edges weren't searched for again with spin–orbit coupling, so its gap with that may be too wide.", "In r²SCAN+rVV10, a gap as narrow as this crystal's is often half the real one, or less."]}, "run_times": {"this_property": ["Our DFT code, r²SCAN+rVV10 single point with Bader charges (18 atoms, 288 k-points, spin-polarised): 8.1 min on 16 vCPUs (Intel Xeon)."]}}